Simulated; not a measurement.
{"series": "On amorphous AlOF, one Al atom takes one HCOO after another", "what_changes": "their number", "about": "These values are gathered from the members' own records, and the series may have further members that aren't given here. A pair of members is compared in the methods that have both. The methods disagree on it if two put it in opposite orders, each by more than any stated margin, and it's otherwise too close to tell if one is within that margin. Signs are counted likewise. A percentage is null where the mean size is within the margin. Agreement between methods doesn't show that they're right.", "quantities": [{"quantity": "the energy to take up the last ligand from its acid, in eV", "methods_and_checks": ["A model of a step in thermal atomic layer etching. Materials and reagents are varied systematically, so this pair needn't be a known or workable etch. Each value is the energy of its equation's right side less the left, so a large positive one is a very unfavourable step. What isn't in square brackets is a gas. Each gas is the one written molecule, though some would condense or form dimers, as those of Al and Ga do strongly. Plane-wave PAW DFT, with no zero-point terms. Learned potentials proposed the structures, r²SCAN+rVV10 converged them, and any other method is a single point on those. RPBE has no dispersion term, so can put a state that dispersion binds, as it does a large adsorbed molecule, far too high. This sort missed our check against the temperatures at which chlorosilanes and TiCl₄ begin to etch fluoride powders, which tests only an order. Over 17 cases, the energy of an atom's whole removal from one flat face in r²SCAN+rVV10 put 28 of 38 like pairs (74%) in the measured order, where the mark was 75% and chance gives 50%. Those cases rest on seven slabs, and no other ligand or sort of surface was tested. With two or more ligands on the atom, one search alone can miss a far lower form. "], "members": [{"member": "1", "note": "[surface] + HCOOH → [Al with 1 HCOO] + HF. It starts from a rebuilt surface, 0.21 eV below the prepared one in r²SCAN+rVV10, in which the Al atom has 4 F and 2 O as neighbours. An O and an F have also traded sites about 5 Å from that atom, which gives 0.05 eV of that gain. With 1 HCOO, 1 of the surface's own O has changed site. That state's energy includes this, on which the methods can differ much. Its own record lists a doubt.", "r²SCAN+rVV10": -0.73, "HSE06-D3(BJ)": -0.69, "rev-vdW-DF2": -0.67, "RPBE": -0.41, "ωB97M-V": -0.74}, {"member": "2", "note": "[Al with 1 HCOO] + HCOOH → [Al with 2 HCOO] + HF. It starts from a rebuilt surface, 0.21 eV below the prepared one in r²SCAN+rVV10, in which the Al atom has 4 F and 2 O as neighbours. An O and an F have also traded sites about 5 Å from that atom, which gives 0.05 eV of that gain. With 1 HCOO, 1 of the surface's own O has changed site. That state's energy includes this, on which the methods can differ much. With 2 HCOO, 1 of the surface's own O has changed site. That state's energy includes this, on which the methods can differ much. By a learned potential, the surface with 2 HCOO on its Al atom and 2 F fewer is metastable by about 0.2 eV. Its own record lists a doubt.", "r²SCAN+rVV10": 0.02, "HSE06-D3(BJ)": 0.0, "rev-vdW-DF2": 0.14, "RPBE": 0.69, "ωB97M-V": -0.04}, {"member": "3", "note": "[Al with 2 HCOO] + HCOOH → [Al with 3 HCOO] + HF. It starts from a rebuilt surface, 0.21 eV below the prepared one in r²SCAN+rVV10, in which the Al atom has 4 F and 2 O as neighbours. An O and an F have also traded sites about 5 Å from that atom, which gives 0.05 eV of that gain. With 2 HCOO, 1 of the surface's own O has changed site. That state's energy includes this, on which the methods can differ much. With 3 HCOO, 1 of the surface's own O has changed site. That state's energy includes this, on which the methods can differ much. By a learned potential, the surface with 2 HCOO on its Al atom and 2 F fewer is metastable by about 0.2 eV. Its own record lists a doubt.", "r²SCAN+rVV10": 0.68, "HSE06-D3(BJ)": 0.66, "rev-vdW-DF2": 0.73, "RPBE": 1.25, "ωB97M-V": 0.62}], "agreement": {"margin": 0.03, "all methods but RPBE": {"on_each_member's_sign": {"agree": 2, "disagree": 1}, "on_each_pair's_order": {"agree": 3, "disagree": 0}}, "all methods": {"on_each_member's_sign": {"agree": 2, "disagree": 1}, "on_each_pair's_order": {"agree": 3, "disagree": 0}}, "HSE06-D3(BJ) against r²SCAN+rVV10": {"on_each_member's_sign": {"agree": 2, "disagree": 0, "too_close_to_tell": 1}, "on_each_pair's_order": {"agree": 3, "disagree": 0}, "mean_difference": 0.0, "mean_absolute_difference_as_percent_of_the_mean_size": 5.6, "mean_absolute_difference_in_changes_between_members_as_percent_of_their_mean_size": 4.3}, "rev-vdW-DF2 against r²SCAN+rVV10": {"on_each_member's_sign": {"agree": 2, "disagree": 0, "too_close_to_tell": 1}, "on_each_pair's_order": {"agree": 3, "disagree": 0}, "mean_difference": 0.0767, "mean_absolute_difference_as_percent_of_the_mean_size": 16.1, "mean_absolute_difference_in_changes_between_members_as_percent_of_their_mean_size": 5.0}, "ωB97M-V against r²SCAN+rVV10": {"on_each_member's_sign": {"agree": 2, "disagree": 0, "too_close_to_tell": 1}, "on_each_pair's_order": {"agree": 3, "disagree": 0}, "mean_difference": -0.0433, "mean_absolute_difference_as_percent_of_the_mean_size": 9.1, "mean_absolute_difference_in_changes_between_members_as_percent_of_their_mean_size": 3.5}, "RPBE against r²SCAN+rVV10": {"on_each_member's_sign": {"agree": 2, "disagree": 0, "too_close_to_tell": 1}, "on_each_pair's_order": {"agree": 3, "disagree": 0}, "mean_difference": 0.52, "mean_absolute_difference_as_percent_of_the_mean_size": 109.1, "mean_absolute_difference_in_changes_between_members_as_percent_of_their_mean_size": 24.8}}}, {"quantity": "the energy for the atom to leave with its ligands, in eV", "methods_and_checks": ["A model of a step in thermal atomic layer etching. Materials and reagents are varied systematically, so this pair needn't be a known or workable etch. Each value is the energy of its equation's right side less the left, so a large positive one is a very unfavourable step. What isn't in square brackets is a gas. Each gas is the one written molecule, though some would condense or form dimers, as those of Al and Ga do strongly. Plane-wave PAW DFT, with no zero-point terms. Learned potentials proposed the structures, r²SCAN+rVV10 converged them, and any other method is a single point on those. RPBE has no dispersion term, so can put a state that dispersion binds, as it does a large adsorbed molecule, far too high. This sort missed our check against the temperatures at which chlorosilanes and TiCl₄ begin to etch fluoride powders, which tests only an order. Over 17 cases, the energy of an atom's whole removal from one flat face in r²SCAN+rVV10 put 28 of 38 like pairs (74%) in the measured order, where the mark was 75% and chance gives 50%. Those cases rest on seven slabs, and no other ligand or sort of surface was tested. With two or more ligands on the atom, one search alone can miss a far lower form. "], "members": [{"member": "1", "note": "[Al with 1 HCOO] → [vacancy] + AlF₂(HCOO). It starts from a rebuilt surface, 0.21 eV below the prepared one in r²SCAN+rVV10, in which the Al atom has 4 F and 2 O as neighbours. An O and an F have also traded sites about 5 Å from that atom, which gives 0.05 eV of that gain. With 1 HCOO, 1 of the surface's own O has changed site. That state's energy includes this, on which the methods can differ much. Around the vacancy, 1 of the surface's own O has changed site. That state's energy includes this, on which the methods can differ much. In r²SCAN+rVV10 the vacancy can heal by 0.8 eV. Its own record lists a doubt.", "r²SCAN+rVV10": 5.94, "HSE06-D3(BJ)": 5.59, "rev-vdW-DF2": 5.0, "RPBE": 3.03, "ωB97M-V": 5.81}, {"member": "2", "note": "[Al with 2 HCOO] → [vacancy] + AlF(HCOO)₂. It starts from a rebuilt surface, 0.21 eV below the prepared one in r²SCAN+rVV10, in which the Al atom has 4 F and 2 O as neighbours. An O and an F have also traded sites about 5 Å from that atom, which gives 0.05 eV of that gain. With 2 HCOO, 1 of the surface's own O has changed site. That state's energy includes this, on which the methods can differ much. Around the vacancy, 1 of the surface's own O has changed site. That state's energy includes this, on which the methods can differ much. By a learned potential, the surface with 2 HCOO on its Al atom and 2 F fewer is metastable by about 0.2 eV. In r²SCAN+rVV10 the vacancy can heal by 0.8 eV. Its own record lists a doubt.", "r²SCAN+rVV10": 6.04, "HSE06-D3(BJ)": 5.72, "rev-vdW-DF2": 5.03, "RPBE": 2.62, "ωB97M-V": 5.98}, {"member": "3", "note": "[Al with 3 HCOO] → [vacancy] + Al(HCOO)₃. It starts from a rebuilt surface, 0.21 eV below the prepared one in r²SCAN+rVV10, in which the Al atom has 4 F and 2 O as neighbours. An O and an F have also traded sites about 5 Å from that atom, which gives 0.05 eV of that gain. With 3 HCOO, 1 of the surface's own O has changed site. That state's energy includes this, on which the methods can differ much. Around the vacancy, 1 of the surface's own O has changed site. That state's energy includes this, on which the methods can differ much. In r²SCAN+rVV10 the vacancy can heal by 0.8 eV. Its own record lists a doubt.", "r²SCAN+rVV10": 5.38, "HSE06-D3(BJ)": 5.12, "rev-vdW-DF2": 4.4, "RPBE": 1.63, "ωB97M-V": 5.38}], "agreement": {"margin": 0.03, "all methods but RPBE": {"on_each_member's_sign": {"agree": 3, "disagree": 0}, "on_each_pair's_order": {"agree": 2, "disagree": 0, "too_close_to_tell": 1}}, "all methods": {"on_each_member's_sign": {"agree": 3, "disagree": 0}, "on_each_pair's_order": {"agree": 2, "disagree": 1}}, "HSE06-D3(BJ) against r²SCAN+rVV10": {"on_each_member's_sign": {"agree": 3, "disagree": 0}, "on_each_pair's_order": {"agree": 3, "disagree": 0}, "mean_difference": -0.31, "mean_absolute_difference_as_percent_of_the_mean_size": 5.4, "mean_absolute_difference_in_changes_between_members_as_percent_of_their_mean_size": 13.6}, "rev-vdW-DF2 against r²SCAN+rVV10": {"on_each_member's_sign": {"agree": 3, "disagree": 0}, "on_each_pair's_order": {"agree": 2, "disagree": 0, "too_close_to_tell": 1}, "mean_difference": -0.977, "mean_absolute_difference_as_percent_of_the_mean_size": 16.9, "mean_absolute_difference_in_changes_between_members_as_percent_of_their_mean_size": 10.6}, "ωB97M-V against r²SCAN+rVV10": {"on_each_member's_sign": {"agree": 3, "disagree": 0}, "on_each_pair's_order": {"agree": 3, "disagree": 0}, "mean_difference": -0.0633, "mean_absolute_difference_as_percent_of_the_mean_size": 1.1, "mean_absolute_difference_in_changes_between_members_as_percent_of_their_mean_size": 19.7}, "RPBE against r²SCAN+rVV10": {"on_each_member's_sign": {"agree": 3, "disagree": 0}, "on_each_pair's_order": {"agree": 2, "disagree": 1}, "mean_difference": -3.36, "mean_absolute_difference_as_percent_of_the_mean_size": 58.1, "mean_absolute_difference_in_changes_between_members_as_percent_of_their_mean_size": 127.3}}}, {"quantity": "the energy of the whole removal from this site, in eV", "methods_and_checks": ["A model of a step in thermal atomic layer etching. Materials and reagents are varied systematically, so this pair needn't be a known or workable etch. Each value is the energy of its equation's right side less the left, so a large positive one is a very unfavourable step. What isn't in square brackets is a gas. Each gas is the one written molecule, though some would condense or form dimers, as those of Al and Ga do strongly. Plane-wave PAW DFT, with no zero-point terms. Learned potentials proposed the structures, r²SCAN+rVV10 converged them, and any other method is a single point on those. RPBE has no dispersion term, so can put a state that dispersion binds, as it does a large adsorbed molecule, far too high. This sort missed our check against the temperatures at which chlorosilanes and TiCl₄ begin to etch fluoride powders, which tests only an order. Over 17 cases, the energy of an atom's whole removal from one flat face in r²SCAN+rVV10 put 28 of 38 like pairs (74%) in the measured order, where the mark was 75% and chance gives 50%. Those cases rest on seven slabs, and no other ligand or sort of surface was tested. With two or more ligands on the atom, one search alone can miss a far lower form. "], "members": [{"member": "1", "note": "[surface] + HCOOH → [vacancy] + AlF₂(HCOO) + HF. It starts from a rebuilt surface, 0.21 eV below the prepared one in r²SCAN+rVV10, in which the Al atom has 4 F and 2 O as neighbours. An O and an F have also traded sites about 5 Å from that atom, which gives 0.05 eV of that gain. Around the vacancy, 1 of the surface's own O has changed site. That state's energy includes this, on which the methods can differ much. In r²SCAN+rVV10 the vacancy can heal by 0.8 eV. Its own record lists a doubt.", "r²SCAN+rVV10": 5.21, "HSE06-D3(BJ)": 4.89, "rev-vdW-DF2": 4.33, "RPBE": 2.62, "ωB97M-V": 5.07}, {"member": "2", "note": "[surface] + 2 HCOOH → [vacancy] + AlF(HCOO)₂ + 2 HF. It starts from a rebuilt surface, 0.21 eV below the prepared one in r²SCAN+rVV10, in which the Al atom has 4 F and 2 O as neighbours. An O and an F have also traded sites about 5 Å from that atom, which gives 0.05 eV of that gain. Around the vacancy, 1 of the surface's own O has changed site. That state's energy includes this, on which the methods can differ much. In r²SCAN+rVV10 the vacancy can heal by 0.8 eV. Its own record lists a doubt.", "r²SCAN+rVV10": 5.33, "HSE06-D3(BJ)": 5.02, "rev-vdW-DF2": 4.51, "RPBE": 2.9, "ωB97M-V": 5.19}, {"member": "3", "note": "[surface] + 3 HCOOH → [vacancy] + Al(HCOO)₃ + 3 HF. It starts from a rebuilt surface, 0.21 eV below the prepared one in r²SCAN+rVV10, in which the Al atom has 4 F and 2 O as neighbours. An O and an F have also traded sites about 5 Å from that atom, which gives 0.05 eV of that gain. Around the vacancy, 1 of the surface's own O has changed site. That state's energy includes this, on which the methods can differ much. In r²SCAN+rVV10 the vacancy can heal by 0.8 eV. Its own record lists a doubt.", "r²SCAN+rVV10": 5.36, "HSE06-D3(BJ)": 5.08, "rev-vdW-DF2": 4.6, "RPBE": 3.17, "ωB97M-V": 5.22}], "agreement": {"margin": 0.03, "all methods but RPBE": {"on_each_member's_sign": {"agree": 3, "disagree": 0}, "on_each_pair's_order": {"agree": 2, "disagree": 0, "too_close_to_tell": 1}}, "all methods": {"on_each_member's_sign": {"agree": 3, "disagree": 0}, "on_each_pair's_order": {"agree": 2, "disagree": 0, "too_close_to_tell": 1}}, "HSE06-D3(BJ) against r²SCAN+rVV10": {"on_each_member's_sign": {"agree": 3, "disagree": 0}, "on_each_pair's_order": {"agree": 2, "disagree": 0, "too_close_to_tell": 1}, "mean_difference": -0.303, "mean_absolute_difference_as_percent_of_the_mean_size": 5.7, "mean_absolute_difference_in_changes_between_members_as_percent_of_their_mean_size": 26.7}, "rev-vdW-DF2 against r²SCAN+rVV10": {"on_each_member's_sign": {"agree": 3, "disagree": 0}, "on_each_pair's_order": {"agree": 2, "disagree": 0, "too_close_to_tell": 1}, "mean_difference": -0.82, "mean_absolute_difference_as_percent_of_the_mean_size": 15.5, "mean_absolute_difference_in_changes_between_members_as_percent_of_their_mean_size": 80.0}, "ωB97M-V against r²SCAN+rVV10": {"on_each_member's_sign": {"agree": 3, "disagree": 0}, "on_each_pair's_order": {"agree": 2, "disagree": 0, "too_close_to_tell": 1}, "mean_difference": -0.14, "mean_absolute_difference_as_percent_of_the_mean_size": 2.6, "mean_absolute_difference_in_changes_between_members_as_percent_of_their_mean_size": 0.0}, "RPBE against r²SCAN+rVV10": {"on_each_member's_sign": {"agree": 3, "disagree": 0}, "on_each_pair's_order": {"agree": 2, "disagree": 0, "too_close_to_tell": 1}, "mean_difference": -2.4, "mean_absolute_difference_as_percent_of_the_mean_size": 45.3, "mean_absolute_difference_in_changes_between_members_as_percent_of_their_mean_size": 266.7}}}]}